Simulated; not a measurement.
{"formula": "Y2Ni", "space_group": "Pnma", "property": "Bader charges", "method": {"name": "r²SCAN, with Bader's analysis of the density", "program": "our DFT code", "known_error": "In our tests on over 100 crystals, our DFT code's and VASP's mean charges of an element differed by 0.01 e in the median, and by about 0.3 e at most, in perchlorates, where our DFT code's match a calculation with all the electrons."}, "notes": ["A Bader charge is not an oxidation state: in a salt it's usually smaller, and in an alloy it also counts how the atoms share the space.", "Our own script averages the atoms' charges, and gives any maximum of the density on a bond between two like atoms of a non-metal or metalloid to those atoms.", "Electrons between the atoms, as in an electride, count as an atom's unless the density has a maximum there."], "structure": {"cell": {"a": 6.904, "b": 4.843, "c": 8.475}, "sites": [["Y", "4c", 0.015, 0.25, 0.1638], ["Y", "4c", 0.1381, 0.25, 0.5887], ["Ni", "4c", 0.241, 0.25, 0.9132]], "relaxed_in": "r²SCAN", "starting_structure": "a calculated one from the Alexandria database"}, "values": {"mean_charges_e": {"Y": 1.26, "Ni": -2.51}, "mean_basin_volumes_Å3": {"Y": 19.1, "Ni": 32.7}}, "ground_state": {"method": "r²SCAN", "program": "our DFT code", "energy_above_hull_meV_per_atom": 26, "magnetic_order": "none"}, "notes_on_the_results": {"notes": ["The remaining notes are on the crystal's structure and ground state.", "Another structure of this formula, one from Alexandria in space group C2/m, lies 20 meV per atom below the crystal."]}, "run_times": {"this_property": ["Our DFT code, r²SCAN single point with Bader charges (12 atoms, 320 k-points): 14 s on 16 vCPUs (AMD EPYC)."]}}